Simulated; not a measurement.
{"film": "amorphous sp²-bonded BN", "guest": "K", "method": "Plane-wave PAW DFT in our DFT code, at Γ, in fixed periodic cells with one added atom of the guest. Many starts were proposed by a learned potential, and r²SCAN found every structure here, with a cutoff of 330 eV, coarse grids and a held total spin. Energies are single points at those structures, with a free spin and the program's search for lower electronic states, in r²SCAN, r²SCAN+rVV10 and PBEsol at 570 eV, and in HSE06 and DD-PBE0 at 510 eV. (The cutoffs are smooth, and the program's warnings quote their upper ends, 10% higher.) Another method may prefer another site, spin or path than r²SCAN's. DD-PBE0 is PBE0 with 1/ε∞ of exact exchange, here 0.27. A full shell with a wide gap was tested for a magnetic state only in r²SCAN. There is no spin–orbit coupling, and no thermal or zero-point term. A cell's highest filled and lowest empty Kohn–Sham levels are given where they lie at the guest, shifted for its images, which can put them outside the gap.", "cells": "The film is modelled by 5 periodic cells, with no surface, which were chosen from 12 for a low energy and a wide gap. Each was built from chosen groups, with no dangling bond, by Wooten, Winer and Weaire's bond switching on our own rough springs, at a chosen 2.1 g/cm³, so its chemistry is assumed, and a deposited film has more defects. The learned potential PET-MAD-S 1.6 then relaxed each, with or without a brief anneal, and kept whichever of 20 or more local disturbances lowered it, and r²SCAN+rVV10 relaxed it to zero stress. This record uses 3 of them.", "check_against_measurements": "We found no measured energy of solution or charge level to check these against. Ten ions' bonds in silica, two silicate glasses and As₂Se₃ were a mean of 3.7% from those in X-ray absorption, and mostly too long, which missed our mark of 3%. The measured ions have compensating charges nearby, which these lack, and six are in a glass of another composition.", "known_errors": "Cells scatter by a median 0.14 eV, and in 10 trials another seed's first search moved the stablest energy by a mean of 0.15 eV (each about 6% of a typical one), and at worst by 0.65 eV. In cells four times as large, 9 energies at charge +1 moved by a mean of 0.02 eV (about 1%), 16 at +2 by 0.10 eV (2%), and 10 at higher charges by 0.25 eV (5%), and at worst by 0.53 eV. About a tenth of charged sites have a potential that is centred away from the guest, and can be further off. VASP's r²SCAN, at the same structures, differed from 21 energies of solution by a mean of 0.04 eV (1.5%). A search twice as hard found a site over 0.1 eV lower for 16 of 81 charges, and ended that much higher for 3. Real films have rarer and deeper sites, and other defects, than a few small cells do, and their density may differ.", "film_alone": {"atoms_in_a_cell": {"B": 66, "N": 66}, "density_g_per_cm3": 2.14, "r²SCAN_permittivity_at_Γ_as_a_median_of_three_cells": {"static": 5.74, "optical": 3.69}, "gap_at_Γ_eV": {"r²SCAN": 2.53, "r²SCAN+rVV10": 2.5, "PBEsol": 1.99, "HSE06": 3.39, "DD-PBE0": 4.33}, "flaws_summed_over_these_cells": {"B with 4 bonds": 2}}, "definitions": "An energy of solution is that of moving one atom from its own crystal (bcc K, relaxed in each semilocal method on a dense mesh), or from the vacuum, to the lowest site found in a cell. Any electrons go to or from the middle of that method's gap. A real contact sets another Fermi level, and each eV higher adds the charge × 1 eV, so a negative energy needn't mean that the metal dissolves. A charge is the whole cell's, and needn't be the guest's oxidation state. Its images are corrected by Kumagai and Oba's scheme. Charges from 0 to +1 were tried. A learned potential relaxed over 100 starts in a cell, in its voids and its bonds, and at each charge r²SCAN relaxed the lowest few and some others. The guest replaces no atom, so a slow reaction with the film could end lower. A charge has values only if r²SCAN leaves no loose electron, hole or spin in the film in at least half of the cells, though the film's own bonds may take up or give a pair of electrons. A level under 0 or over the gap lies in a band. Two of the film's atoms count as bonded up to 0.33 Å over their covalent radii's sum, unless both are Si, Ge, B or P and they share two or more N, O or C neighbours. A bond is listed as broken or made only if their distance also changes by over 0.5 Å, and a metal's contacts with metals, Si or Ge aren't listed.", "stablest_charge_at_mid-gap": {"r²SCAN": "+1", "r²SCAN+rVV10": "+1", "PBEsol": "+1", "HSE06": "+1", "DD-PBE0": "+1"}, "its_mean_energy_of_solution_eV": {"from_its_crystal": {"r²SCAN": -2.1, "r²SCAN+rVV10": -2.34, "PBEsol": -2.22}, "from_the_free_atom": {"r²SCAN": -2.95, "r²SCAN+rVV10": -3.26, "PBEsol": -3.14, "HSE06": -2.96, "DD-PBE0": -2.99}}, "references'_moments_μB": {"the_free_atom": 1.0}, "methods_agree_on": {"the_sign_from_its_crystal": true, "the_sign_from_the_free_atom": true}, "by_charge": {"+1": {"mean_from_its_crystal_eV": {"r²SCAN": -2.1, "r²SCAN+rVV10": -2.34, "PBEsol": -2.22}, "mean_from_the_free_atom_eV": {"r²SCAN": -2.95, "r²SCAN+rVV10": -3.26, "PBEsol": -3.14, "HSE06": -2.96, "DD-PBE0": -2.99}, "r²SCAN_lowest_sites": {"cell 1": {"from_its_crystal_eV": -1.93, "charge_correction_in_that_eV": 0.24, "film's_bonds_changed": {"broken": {"B–N": 4}, "made": {"B–N": 7}}, "neighbours_Å": "N 2.76, N 2.90, N 3.07, N 3.08, N 3.12", "guest's_Bader_charge_e": 0.87, "cell's_moment_μB": 0, "atoms_within_3.6_Å_of_the_guest_xyz": "N 0.61 -1.77 -2.03; N 2.29 1.37 -1.11; N 0.11 2.76 -1.35; N -3.00 -0.01 0.72; N 2.70 -1.24 -0.96; B 2.57 0.04 -1.79; B 1.72 -2.33 -1.37; B -2.56 -1.03 1.66; B -3.20 -0.42 -0.65; B 2.97 1.52 0.14; B -2.89 1.41 1.00; B 1.50 2.38 -1.88; N -2.73 -1.68 -1.10; N 3.39 0.29 0.79; N -1.96 -0.61 2.90; B 3.37 -1.09 0.30; B -2.28 -2.73 -0.22; B -1.62 0.79 3.09; N -2.23 1.75 2.22"}, "cell 2": {"from_its_crystal_eV": -2.1, "charge_correction_in_that_eV": 0.2, "film's_bonds_changed": {"broken": {"B–N": 2}, "made": {"B–N": 2}}, "neighbours_Å": "N 2.64, N 2.79, B 2.82, N 2.84, N 3.13, B 3.19, N 3.26, B 3.40", "guest's_Bader_charge_e": 0.85, "cell's_moment_μB": 0, "atoms_within_3.6_Å_of_the_guest_xyz": "N -0.78 -2.38 0.86; N 0.59 -0.88 -2.59; B -1.73 1.11 1.93; N -0.76 0.42 2.71; B -0.09 0.34 -2.98; N -1.49 0.44 -2.69; N 1.45 -2.78 0.02; B 1.73 1.89 1.90; B 2.05 -0.86 -2.32; N 0.96 2.89 1.17; N -1.50 2.46 1.55; B 0.37 -3.11 0.97; B -0.27 -2.07 -2.54; N -2.92 0.29 1.66; B 3.32 0.13 0.71; N 2.87 1.36 1.20; N 3.03 -1.18 1.29; B -2.33 -0.73 -2.54; B 0.45 0.45 3.47; B 1.52 -2.88 -1.37"}, "cell 3": {"from_its_crystal_eV": -2.28, "charge_correction_in_that_eV": 0.31, "film's_bonds_changed": {"broken": {"B–N": 2}, "made": {"B–N": 4}}, "neighbours_Å": "N 2.81, N 2.83, N 2.97, N 3.06, N 3.32", "guest's_Bader_charge_e": 0.88, "cell's_moment_μB": 0, "atoms_within_3.6_Å_of_the_guest_xyz": "N -2.53 -0.96 0.77; N 1.15 2.45 -0.84; N -1.37 1.75 1.98; N 1.13 -2.82 -0.36; B -0.25 -3.29 -0.09; B -2.53 -2.11 -0.20; N -1.29 -0.73 2.97; B -3.32 0.16 0.21; N -1.47 -2.87 -0.88; B 2.55 2.32 -0.48; B 2.53 0.75 -2.34; B 0.99 2.45 -2.37; B -2.46 -1.23 2.24"}}}}, "charges_with_no_value": {"0": "In r²SCAN an electron lies in the film, away from the guest, in most or all of the cells."}, "doubts": ["Some of these results are doubtful; see the notes after them."], "notes_on_the_results": {"doubts": ["At charge +1 in cell 1, the guest binds to or undoes a flaw of the cell's own (B with 4 bonds), which may hold some of the charge, and may be rarer in a real film.", "At charge +1 in cell 1, the film ends 1.81 eV lower in r²SCAN once the guest is taken out again, and that gain isn't counted.", "At charge +1 in cell 2, the film ends 2.57 eV lower in r²SCAN once the guest is taken out again, and that gain isn't counted.", "At charge +1 in cell 3, a site that was lower only by the film's own settling was passed over.", "At charge +1 in cell 3, the film ends 0.46 eV lower in r²SCAN once the guest is taken out again, and that gain isn't counted.", "At charge +1, the cells' sites rank quite differently in PBEsol than in r²SCAN, so the mean there is probably too high, and its levels unsure."]}, "run_times": ["the guest's starting places, by geometry alone, 3 runs: 15 to 19 s each on 4 vCPUs (AMD EPYC).", "relaxations with a learned potential, and not DFT, 12 runs (133 atoms): 5 to 63 s each on one shared H100.", "relaxations at each charge, in r²SCAN at the searches' cutoff, in our DFT code, 3 runs (133 atoms): 495 to 1,028 s each on 8 vCPUs (AMD EPYC).", "single points in r²SCAN, then r²SCAN+rVV10, then PBEsol, with the search for lower states, in our DFT code, 6 runs (132 to 133 atoms): 33 to 110 s each on 8 vCPUs (AMD EPYC, AMD EPYC 9755, Intel Xeon).", "single points in HSE06, then DD-PBE0, with the search for lower states, in our DFT code, 4 runs (132 to 133 atoms): 12 to 17 s each on one H200.", "relaxations at each charge, in r²SCAN at the searches' cutoff, in our DFT code, 3 runs: 3 to 4 s each on 4 vCPUs (AMD EPYC, Intel Xeon).", "relaxations of the film with the guest taken out, in r²SCAN at the searches' cutoff, in our DFT code, 5 runs (132 atoms): 55 to 541 s each on 4 vCPUs (AMD EPYC, Intel Xeon).", "single points in r²SCAN, with the search for lower states, in our DFT code, 5 runs (132 atoms): 29 to 51 s each on 8 vCPUs (AMD EPYC, AMD EPYC 9755).", "single points in HSE06, then DD-PBE0, with the search for lower states, in our DFT code (133 atoms): 426 s on 16 vCPUs (Intel Xeon).", "single points in HSE06, then DD-PBE0, with the search for lower states, in our DFT code (133 atoms): 13 s on one H100.", "the free atom in r²SCAN, in our DFT code (1 atoms): 40 s on 8 vCPUs (AMD EPYC).", "the free atom in r²SCAN+rVV10, in our DFT code (1 atoms): 37 s on 8 vCPUs (AMD EPYC).", "the free atom in PBEsol, in our DFT code (1 atoms): 19 s on 8 vCPUs (AMD EPYC).", "the free atom in HSE06, in our DFT code (1 atoms): 25 s on 8 vCPUs (AMD EPYC).", "the free atom in DD-PBE0, in our DFT code (1 atoms): 41 s on 8 vCPUs (AMD EPYC).", "the guest's own crystal, relaxed in r²SCAN, in our DFT code (1 atoms): 12 s on 8 vCPUs (AMD EPYC).", "the guest's own crystal, relaxed in r²SCAN+rVV10, in our DFT code (1 atoms): 15 s on 8 vCPUs (AMD EPYC).", "the guest's own crystal, relaxed in PBEsol, in our DFT code (1 atoms): 11 s on 8 vCPUs (AMD EPYC)."]}